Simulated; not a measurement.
{"formula": "Hf2Ni", "space_group": "I4/mcm", "property": "orbital make-up of the electronic states", "method": {"name": "r²SCAN, with Löwdin's projections of the states", "program": "our DFT code", "known_error": "In our tests on 61 crystals, our DFT code and VASP agreed within 0.05 eV on a centre and 1 point on a share nine times in ten, but another choice of orbitals often changes a share by 10 to 60% of itself, and typically moves a centre by 0.1 eV, or by 0.3 for an early metal's d and 0.7 for a metal's p."}, "notes": ["Our DFT code projects the states on free atoms' orbitals, made orthogonal by Löwdin's method, and our own script averages over energy, so counts and shares are approximate.", "A shell's centre is the mean energy of the middle 80% of its filled states, over all its element's atoms, and its marks are the means around their 10% and 90% points. Its count includes its share of the bonds, so a formally empty shell has one too.", "Energies are from the Fermi level, and states are counted down to −12 eV, or −17 for Hf 5d. A shell may have gaps between its marks, so its centre is a mean and needn't be a level. Weight in a distant band can pull a mark far out, and the centre too.", "Densities of states are of both spins, and are converged to about 5%, except beside narrow peaks and in dips. Those at the Fermi level are averaged over about 0.1 eV, so beside a steep edge they take in its tail.", "The rest of the states lies in shells that aren't named, such as most elements' outer s, or in no orbital, as between the atoms. Most metals' empty p shells aren't projected on, so their neighbours' counts and shares take in part of that weight.", "These states are calculated without spin–orbit coupling, which would split Hf 5d."], "caution": "The crystal's structure or ground state is in some doubt; see the notes after the results.", "values": {"filled_shells": {"Hf 5d": {"electrons_per_atom": 3.1, "centre_eV": -1.76, "lower_mark_eV": -4.0, "upper_mark_eV": -0.2}, "Ni 3d": {"electrons_per_atom": 8.8, "centre_eV": -2.45, "lower_mark_eV": -3.5, "upper_mark_eV": -1.3}}, "states_at_the_fermi_level_per_eV_per_atom": 0.65, "mean_states_per_eV_per_atom_in_ranges_from_the_fermi_level": {"−1.5 to 0 eV": 1.0, "−0.3 to 0 eV": 1.28, "0 to 0.3 eV": 0.65, "0 to 1.5 eV": 0.93}, "shares_at_the_fermi_level_percent": {"Hf 5d": 71, "Ni 3d": 15, "the rest": 14}, "states_at_the_fermi_level_per_eV_per_atom_of_its_element": {"Hf 5d": 0.69, "Ni 3d": 0.28}}, "structure": {"cell": {"a": 6.377, "c": 5.229}, "sites": [["Hf", "8h", 0.165, 0.665, 0], ["Ni", "4a", 0, 0, 0.25]], "relaxed_in": "r²SCAN", "starting_structure": "a measured one from the Crystallography Open Database"}, "ground_state": {"method": "r²SCAN", "program": "our DFT code", "energy_above_hull_meV_per_atom": 13, "magnetic_order": "none"}, "notes_on_the_results": {"notes": ["Within 1.5 eV of the Fermi level the density of states, per eV and atom and averaged over about 0.1 eV, is highest (1.61) at −0.30 eV. It stays above half of that from −0.93 to −0.03 eV. Within 1.5 eV of the Fermi level it is lowest (0.50) at −1.05 eV.", "The remaining notes are on the crystal's structure and ground state.", "Learned potentials relaxed some other structures of this formula and put them higher, and DFT didn't calculate them, so one may still be lower."]}, "run_times": {"this_property": ["Our DFT code, r²SCAN single point with density of states (6 atoms, 9×9×9 k-mesh, 16×16×16 k-mesh for the density of states): 33 s on 16 vCPUs (Intel Xeon)."]}}